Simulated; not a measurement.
{"formula": "C20H10ClN5OS", "space_group": "P-1", "property": "electric field gradients and quadrupole couplings", "method": {"name": "r²SCAN+rVV10", "program": "dft", "known_error": "In our tests on 74 crystals, 83 quadrupole couplings of various elements lay typically 10% from the measured ones, and within 25% four times in five, though small ones can be far off."}, "notes": ["The gradients are for atoms at rest. Vzz is the tensor's principal value of largest size. A coupling is the size of eQVzz/h, for the isotope's tabulated quadrupole moment Q (Stone, IAEA, INDC(NDS)-0833, 2021). A site's number counts its element's sites in the structure's order.", "Our tests had no ²H, and no ¹⁴N in a molecule. Where water or a CH₃, NH₃ or NH₄ group turns, a measured coupling is an average, and can be far smaller.", "The remaining notes are on the crystal's structure and ground state.", "In a crystal of molecules, the gap in r²SCAN+rVV10 was typically 35 to 45% narrower than by G₀W₀ in our tests."], "caution": "Some of these results are doubtful; see the notes after them.", "values": {"sites": {"C1": {"Vzz_1e21_V_per_m2": -3.46, "asymmetry": 0.02}, "C2": {"Vzz_1e21_V_per_m2": 2.51, "asymmetry": 0.24}, "C3": {"Vzz_1e21_V_per_m2": 3.01, "asymmetry": 0.11}, "C4": {"Vzz_1e21_V_per_m2": 1.5, "asymmetry": 0.33}, "C5": {"Vzz_1e21_V_per_m2": 2.59, "asymmetry": 0.31}, "C6": {"Vzz_1e21_V_per_m2": -3.02, "asymmetry": 0.54}, "C7": {"Vzz_1e21_V_per_m2": 3.05, "asymmetry": 0.05}, "C8": {"Vzz_1e21_V_per_m2": -3.71, "asymmetry": 0.58}, "C9": {"Vzz_1e21_V_per_m2": -3.63, "asymmetry": 0.05}, "C10": {"Vzz_1e21_V_per_m2": 1.87, "asymmetry": 0.92}, "C11": {"Vzz_1e21_V_per_m2": 3.63, "asymmetry": 0.11}, "C12": {"Vzz_1e21_V_per_m2": -2.3, "asymmetry": 0.32}, "C13": {"Vzz_1e21_V_per_m2": 2.75, "asymmetry": 0.38}, "C14": {"Vzz_1e21_V_per_m2": 3.01, "asymmetry": 0.02}, "C15": {"Vzz_1e21_V_per_m2": -2.62, "asymmetry": 0.59}, "C16": {"Vzz_1e21_V_per_m2": -2.34, "asymmetry": 0.29}, "C17": {"Vzz_1e21_V_per_m2": -1.22, "asymmetry": 0.9}, "C18": {"Vzz_1e21_V_per_m2": 2.66, "asymmetry": 0.24}, "C19": {"Vzz_1e21_V_per_m2": 1.82, "asymmetry": 0.8}, "C20": {"Vzz_1e21_V_per_m2": 3.2, "asymmetry": 0.2}, "H1": {"Vzz_1e21_V_per_m2": 2.91, "asymmetry": 0.06, "isotope": "2H", "quadrupole_coupling_size_MHz": 0.201, "highest_NQR_line_MHz": 0.154}, "H2": {"Vzz_1e21_V_per_m2": 2.82, "asymmetry": 0.07, "isotope": "2H", "quadrupole_coupling_size_MHz": 0.195, "highest_NQR_line_MHz": 0.149}, "H3": {"Vzz_1e21_V_per_m2": 2.9, "asymmetry": 0.05, "isotope": "2H", "quadrupole_coupling_size_MHz": 0.201, "highest_NQR_line_MHz": 0.153}, "H4": {"Vzz_1e21_V_per_m2": 2.87, "asymmetry": 0.06, "isotope": "2H", "quadrupole_coupling_size_MHz": 0.199, "highest_NQR_line_MHz": 0.152}, "H5": {"Vzz_1e21_V_per_m2": 3.28, "asymmetry": 0.14, "isotope": "2H", "quadrupole_coupling_size_MHz": 0.226, "highest_NQR_line_MHz": 0.178}, "H6": {"Vzz_1e21_V_per_m2": 2.69, "asymmetry": 0.2, "isotope": "2H", "quadrupole_coupling_size_MHz": 0.186, "highest_NQR_line_MHz": 0.149}, "H7": {"Vzz_1e21_V_per_m2": 2.82, "asymmetry": 0.06, "isotope": "2H", "quadrupole_coupling_size_MHz": 0.195, "highest_NQR_line_MHz": 0.149}, "H8": {"Vzz_1e21_V_per_m2": 2.76, "asymmetry": 0.07, "isotope": "2H", "quadrupole_coupling_size_MHz": 0.191, "highest_NQR_line_MHz": 0.147}, "H9": {"Vzz_1e21_V_per_m2": 2.86, "asymmetry": 0.06, "isotope": "2H", "quadrupole_coupling_size_MHz": 0.198, "highest_NQR_line_MHz": 0.151}, "H10": {"Vzz_1e21_V_per_m2": 2.87, "asymmetry": 0.04, "isotope": "2H", "quadrupole_coupling_size_MHz": 0.198, "highest_NQR_line_MHz": 0.151}, "O": {"Vzz_1e21_V_per_m2": -13.6, "asymmetry": 0.25, "isotope": "17O", "quadrupole_coupling_size_MHz": 8.44, "highest_NQR_line_MHz": 2.5}, "N1": {"Vzz_1e21_V_per_m2": -7.85, "asymmetry": 0.29, "isotope": "14N", "quadrupole_coupling_size_MHz": 3.88, "highest_NQR_line_MHz": 3.19}, "N2": {"Vzz_1e21_V_per_m2": -7.08, "asymmetry": 0.5, "isotope": "14N", "quadrupole_coupling_size_MHz": 3.5, "highest_NQR_line_MHz": 3.06}, "N3": {"Vzz_1e21_V_per_m2": -4.96, "asymmetry": 0.9, "isotope": "14N", "quadrupole_coupling_size_MHz": 2.45, "highest_NQR_line_MHz": 2.39}, "N4": {"Vzz_1e21_V_per_m2": -7.19, "asymmetry": 0.26, "isotope": "14N", "quadrupole_coupling_size_MHz": 3.55, "highest_NQR_line_MHz": 2.9}, "N5": {"Vzz_1e21_V_per_m2": -7.51, "asymmetry": 0.26, "isotope": "14N", "quadrupole_coupling_size_MHz": 3.71, "highest_NQR_line_MHz": 3.02}, "S": {"Vzz_1e21_V_per_m2": 18.5, "asymmetry": 0.71, "isotope": "33S", "quadrupole_coupling_size_MHz": 31.1, "highest_NQR_line_MHz": 16.8}, "Cl": {"Vzz_1e21_V_per_m2": 34.9, "asymmetry": 0.12, "Vzz_axis": "towards a neighbouring C", "isotope": "35Cl", "quadrupole_coupling_size_MHz": 69.0, "highest_NQR_line_MHz": 34.6}}}, "structure": {"cell": {"a": 6.244, "b": 12.162, "c": 12.735, "alpha": 60.8, "beta": 82.21, "gamma": 83.2}, "sites": [["C", "2i", 0.0016, 0.0306, 0.184], ["C", "2i", 0.1122, 0.3489, 0.6099], ["C", "2i", 0.1338, 0.2266, 0.6272], ["C", "2i", 0.1877, 0.9359, 0.7613], ["C", "2i", 0.1822, 0.6367, 0.1467], ["C", "2i", 0.212, 0.8045, 0.7938], ["C", "2i", 0.2104, 0.7649, 0.085], ["C", "2i", 0.282, 0.3966, 0.6322], ["C", "2i", 0.3082, 0.9481, 0.434], ["C", "2i", 0.3241, 0.1516, 0.6673], ["C", "2i", 0.3469, 0.0194, 0.6922], ["C", "2i", 0.3593, 0.5542, 0.1483], ["C", "2i", 0.4131, 0.269, 0.9778], ["C", "2i", 0.4115, 0.8116, 0.0245], ["C", "2i", 0.4258, 0.1588, 0.3146], ["C", "2i", 0.4415, 0.3983, 0.9154], ["C", "2i", 0.4542, 0.6261, 0.8105], ["C", "2i", 0.4716, 0.3239, 0.6726], ["C", "2i", 0.4647, 0.0281, 0.3499], ["C", "2i", 0.4921, 0.2018, 0.6897], ["H", "2i", -0.0358, 0.4061, 0.5799], ["H", "2i", 0.0032, 0.1904, 0.6072], ["H", "2i", 0.0278, 0.5992, 0.1929], ["H", "2i", 0.0763, 0.8307, 0.0836], ["H", "2i", 0.1249, 0.1445, 0.4044], ["H", "2i", 0.2203, 0.2981, 0.3145], ["H", "2i", 0.259, 0.2328, 0.026], ["H", "2i", 0.364, 0.8571, 0.2735], ["H", "2i", 0.4, 0.6387, 0.3073], ["H", "2i", 0.431, 0.9123, 0.9791], ["O", "2i", 0.0702, 0.7308, 0.8508], ["N", "2i", 0.1576, 0.0087, 0.1351], ["N", "2i", 0.1752, 0.8879, 0.506], ["N", "2i", 0.2472, 0.2015, 0.3542], ["N", "2i", 0.3589, 0.4251, 0.2076], ["N", "2i", 0.4178, 0.7584, 0.7614], ["S", "2i", 0.2551, 0.5211, 0.9017], ["Cl", "2i", 0.2564, 0.5499, 0.6109]], "relaxed_in": "r²SCAN+rVV10", "starting_structure": "a measured one from the Crystallography Open Database"}, "ground_state": {"method": "r²SCAN+rVV10", "program": "dft", "energy_above_hull_meV_per_atom": 286, "magnetic_order": "none"}, "notes_on_the_results": {"notes": ["By Löwdin's projections, Cl's p orbital along the axis of Vzz holds 1.28 electrons, and the two across it 1.93 each on average. These counts move charge from anions to cations, so they compare only between sites with like neighbours, and to about 0.03 electron. In our tests such counts followed large changes of a gradient, but not always those of about 10%.", "Where the asymmetry is near 1, Vzz's sign and axis say little."]}, "run_times": {"this_property": ["r²SCAN+rVV10 single point with electric field gradients (76 atoms, 54 k-points): 21 s on 16 vCPUs (AMD EPYC).", "r²SCAN+rVV10 single point (76 atoms, 54 k-points): 1.8 min on 16 vCPUs (Intel Xeon).", "Together these used 34 vCPU-minutes."]}}